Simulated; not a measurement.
{"step": "MoO2(NH2)* → MoO(NH2)* + O*", "face": "β-Mo₂N(001)", "about": "Part of a network of reactions for the thermal atomic layer deposition of Mo2N on itself. The slab was cut from the crystal at rev-vdW-DF2's lattice (a = 4.244, c = 7.987 Å), and is 10.3 Å thick, with its lowest 67% of atoms held and Mo and N outermost. In rev-vdW-DF2 it had the lowest surface energy of 12 endings with the film's own formula, of 8 low-index faces that aren't polar, each in its smallest cell. In rev-vdW-DF2's tests of this slab with Cl, CO and an adatom, a finer k-mesh than the energies' moved an energy of adsorption by up to 0.03 eV (1.3%), a wider cell (where the site was the same) by 0.01 eV (0.4%), and more held layers by 0.01 eV (0.6%), where the percentages are of those energies' mean size. In rev-vdW-DF2 3.5% of the bulk crystal's phonon modes are imaginary, down to 125i cm⁻¹, so it may distort, though this slab didn't. By that functional's static energies this ending would take up more N wherever the film is stable, so a lone fragment here binds to a face that would probably be partly covered. Vibrations are taken on a rigid slab, so by the reduced mass the stretch of a bond to one of its N, other than H's, can be a quarter or more too low. The film is taken to be this form of the crystal, though it may grow in another, or be amorphous.", "method": "Plane-wave PAW DFT in our DFT code. rev-vdW-DF2 made the structures and vibrations, from starts that learned potentials proposed, and r²SCAN+rVV10, optB88-vdW and RPBE are single points on those structures. optB88-vdW is close kin to rev-vdW-DF2, so their agreement shows little, and RPBE has no dispersion, so it binds large fragments too weakly. A star marks what is adsorbed. Each fragment is alone in its cell on a clean face, where a film that grows is crowded and rough. Energies are electronic, with no zero-point energy unless they say so. The slab is Mo72N36, with its lowest 72 atoms held, in a cell of 1.08 nm² by 25 Å, with a dipole correction. Its k-mesh is 2×2 shifted for structures and 3×3 shifted for energies, which are extrapolated from a Gaussian smearing of 0.2 eV. Each energy had a search for lower electronic states. rev-vdW-DF2's also tested for a magnet, and the other methods have spin only where it found one. Wavenumbers are with the slab held still, so by the reduced mass the stretch of a bond to one of its atoms is too low, by up to about half where that atom is much the lighter. Reactants and products are each at their lowest found, and apart, from runs that aren't among those timed here. Atoms count as bonded within 1.22 times the sum of their covalent radii plus 0.1 Å, and hollows of different stacking aren't told apart.", "search": "The learned potential PET-MAD began 18 scans and 40 guesses with the bonds half made, and refined the lowest, which it also tried at 24 other places. Another learned potential climbed from 32 copies of the lowest tops. DFT tried 3 of the lowest paths, and a lower one may exist. Moves between sites and conformers are taken to be faster than the step. One calculator jumped between all these structures, which is the likely cause of any warning on its trajectory's energy.", "known_errors": ["Against 15 barriers of small molecules on Ru, Rh, Ir and NiAl, derived from measurements (three are those of functionals that match molecular beams, one of them RPBE), the mean absolute error was 0.41 eV (46% of the mean size) in rev-vdW-DF2, 0.50 (55%) in r²SCAN+rVV10, 0.35 (39%) in optB88-vdW and 0.16 (18%) in RPBE. On average rev-vdW-DF2 put the 7 from the gas 0.56 eV (77%) too low, the 5 splittings on the surface 0.29 eV (31%) too low and the 3 recombinations 0.28 eV (22%) too high. In rev-vdW-DF2, 29 differences between them of over 0.2 eV (0.87 on average) were 58% off, and 86% had the right sign. So rev-vdW-DF2 missed our pass mark (0.2 eV and 25%, with differences under 50% off and 85% right in sign). RPBE met it. Trends between faces are barely tested. No measured case had a halogen, a precursor or a large ligand, or was on Mo or a silicide.", "In all 26 whole reactions that were checked against tabulated enthalpies (of metal halides, carbonyls and RuO₄), all four methods put the way from the gaseous precursor to the film too far uphill, by a mean 1.6 to 1.9 eV a molecule (47% to 57% of the mean size). Their spread doesn't show this error, and how it's shared among the steps is unknown.", "A random 162 steps were searched again on PET-MAD alone, about three times as hard and from another seed. In rev-vdW-DF2 its top was over 0.1 eV lower (about 14% of a typical barrier) in 24, and that much higher in 11. Only 10 of the lower ones were converged saddles that lead to the products, and those were at most 0.5 eV lower.", "As a test of the program alone, VASP made r²SCAN+rVV10 single points on the same structures for 1099 steps of smaller fragments without spin. Its barriers differed from our DFT code's by a mean 0.004 eV (0.6% of their mean size), and by at most 0.03."], "outcome": "The top is a saddle that was converged on DFT's forces, with a negative curvature along its mode. DFT relaxations from its two sides gave the structures before and after it. Those could stop at 0.05 eV/Å, so either may be a shelf and no true minimum.", "top_above_the_reactants_eV": {"rev-vdW-DF2": 1.0, "r²SCAN+rVV10": 0.95, "optB88-vdW": 0.99, "RPBE": 1.04, "range": "0.09 eV, 9% of their mean size (0.05 eV without RPBE)"}, "reaction_energy_eV": {"rev-vdW-DF2": 0.31, "r²SCAN+rVV10": 0.33, "optB88-vdW": 0.33, "RPBE": 0.48, "range": "0.17 eV, 47% of their mean size (0.02 eV without RPBE)", "signs": "agree"}, "rates": {"about": "By transition-state theory, at kT/h over the highest in free energy of the top and the two sides, with no tunnelling, diffusion or count of equivalent paths. Where two fragments meet, a constant is per site, and is to be multiplied by both coverages. The adsorbate's atoms vibrate harmonically on a rigid slab, with imaginary modes and those under 50 cm⁻¹ raised to that, which understates the entropy of what is loosely bound.", "°C": [200, 300, 400], "forward": {"rev-vdW-DF2_zero_point_change_to_the_top_eV": -0.04, "rev-vdW-DF2_prefactor_over_the_top_at_300_°C_per_s": "8.3e+12", "log10_rate_constant_per_s": {"rev-vdW-DF2": [2.6, 4.4, 5.7], "r²SCAN+rVV10": [3.1, 4.8, 6.1], "optB88-vdW": [2.8, 4.6, 5.8], "RPBE": [2.2, 4.1, 5.5], "range": [0.9, 0.7, 0.6], "range_without_RPBE": [0.5, 0.4, 0.4]}}, "backward": {"rev-vdW-DF2_zero_point_change_to_the_top_eV": 0.0, "rev-vdW-DF2_prefactor_over_the_top_at_300_°C_per_s": "6.1e+12", "log10_rate_constant_per_s": {"rev-vdW-DF2": [5.4, 6.7, 7.6], "r²SCAN+rVV10": [6.2, 7.3, 8.2], "optB88-vdW": [5.8, 7.0, 7.9], "RPBE": [6.9, 8.0, 8.7], "range": [1.5, 1.3, 1.1], "range_without_RPBE": [0.8, 0.6, 0.6]}}}, "in_rev-vdW-DF2": {"apart": {"MoO2(NH2)*": "Mo to 4 Mo; N to 1 Mo; O to 1 Mo (×2)", "MoO(NH2)*": "Mo to 4 Mo; N to 1 Mo; O to 1 Mo", "O*": "O to 3 Mo"}, "along_the_path": {"before": {"eV_against_the_top_on_the_structures_mesh": -0.93, "parting_Mo1–O5_Å": 1.82, "bonded": "Mo to 4 Mo; N to 1 Mo; O to 1 Mo (×2)"}, "top": {"eV_against_the_top_on_the_structures_mesh": 0.0, "parting_Mo1–O5_Å": 3.22, "bonded": "Mo to 4 Mo; N to 1 Mo; O to 1 Mo (×2)"}, "after": {"eV_against_the_top_on_the_structures_mesh": -0.36, "parting_Mo1–O5_Å": 3.79, "bonded": "Mo to 4 Mo; N to 1 Mo; O to 2 Mo; O to 1 Mo"}}, "at_the_top": {"bonds_to_the_slab_Å": {"Mo1–Mo(s)": [2.48, 2.72, 2.76, 2.81], "N2–Mo(s)": [2.18], "O5–Mo(s)": [1.76], "O6–Mo(s)": [2.02]}, "own_bonds_Å": {"Mo1–N2": 2.11, "N2–H3": 1.03, "N2–H4": 1.03, "Mo1–O6": 1.83}, "bader_charge_e": -1.45, "bader_charges_e": {"Mo1": 0.9, "N2": -1.21, "H3": 0.36, "H4": 0.37, "O5": -0.9, "O6": -0.97}, "work_function_eV": {"clean": 4.15, "with_it": 4.13}, "d_band_centre_of_the_bonded_atoms_when_clean_eV": -0.3, "largest_move_of_a_slab_atom_Å": 0.28, "wavenumbers_cm-1": "51i 120 135 166 181 194 256 357 399 525 544 676 703 720 738 1476 3333 3412", "structure_Å": "Mo1 0.00 0.00 1.46; N2 1.61 1.30 1.88; H3 1.44 2.21 2.32; H4 2.47 0.90 2.28; O5 2.53 -1.99 1.50; O6 -1.23 -1.34 1.72; Mo(s) -1.39 -1.56 -0.28; Mo(s) 1.66 1.41 -0.30; Mo(s) -1.24 1.37 -0.20; Mo(s) 1.68 -1.63 0.00"}}, "run_times": ["a search for a fragment's poses with the learned potential PET-MAD (114 atoms): 975 s on 16 vCPUs (AMD EPYC).", "a search for a step's saddles with the learned potential PET-MAD (114 atoms): 1,585 s on 16 vCPUs (AMD EPYC).", "rev-vdW-DF2 search for a saddle and its ends in our DFT code, with the learned potential PET-MAD choosing the steps, 2 runs (114 atoms): 1,536 to 1,950 s each on 16 vCPUs (Intel Xeon).", "rev-vdW-DF2 relaxation of a slab in our DFT code (108 atoms): 56 s on 16 vCPUs (AMD EPYC).", "rev-vdW-DF2 single point on a slab in our DFT code, with a search for lower electronic states, 3 runs (108 to 114 atoms): 35 to 858 s each on 16 vCPUs (AMD EPYC, Intel Xeon).", "r²SCAN+rVV10 single point on a slab in our DFT code, with a search for lower electronic states, 2 runs (108 to 114 atoms): 305 to 332 s each on 16 vCPUs (AMD EPYC, Intel Xeon).", "optB88-vdW single point on a slab in our DFT code, with a search for lower electronic states, 2 runs (108 to 114 atoms): 62 to 247 s each on 16 vCPUs (AMD EPYC, Intel Xeon).", "RPBE single point on a slab in our DFT code, with a search for lower electronic states, 2 runs (108 to 114 atoms): 79 to 180 s each on 16 vCPUs (Intel Xeon).", "searches for saddles and their ends with a learned potential, and not DFT (114 atoms): 17 s on one shared H100.", "rev-vdW-DF2 force constants of an adsorbate by finite differences in our DFT code (114 atoms): 1,847 s on 16 vCPUs (Intel Xeon)."]}